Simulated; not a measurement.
{"step": "Al(CH3)2I* → Al(CH3)2* + I*", "face": "η₂-CuAl(001)", "about": "Part of a network of reactions for the thermal atomic layer deposition of CuAl on itself. The slab was cut from the crystal at rev-vdW-DF2's lattice (a = 12.064, b = 4.085, c = 6.914 Å), and is 11.3 Å thick, with its lowest 70% of atoms held and Al and Cu outermost. That cell is monoclinic, with β = 124.9°. In rev-vdW-DF2 it had the lowest surface energy of 43 endings of 6 low-index faces that aren't polar, each in its smallest cell, at chemical potentials midway between those of the film's equilibria with its two neighbouring solids. In rev-vdW-DF2's tests of this slab with Cl, CO and an adatom, a finer k-mesh than the energies' moved an energy of adsorption by up to 0.02 eV (1.6%), a wider cell (where the site was the same) by 0.01 eV (1.1%), and more held layers by 0.05 eV (3.6%), where the percentages are of those energies' mean size. The film is taken to be this form of the crystal, though it may grow in another, or be amorphous.", "method": "Plane-wave PAW DFT in our DFT code. rev-vdW-DF2 made the structures and vibrations, from starts that learned potentials proposed, and r²SCAN+rVV10, optB88-vdW and RPBE are single points on those structures. optB88-vdW is close kin to rev-vdW-DF2, so their agreement shows little, and RPBE has no dispersion, so it binds large fragments too weakly. A star marks what is adsorbed. Each fragment is alone in its cell on a clean face, where a film that grows is crowded and rough. Energies are electronic, with no zero-point energy unless they say so. The slab is Al60Cu55, with its lowest 80 atoms held, in a cell of 1.23 nm² by 30 Å, with a dipole correction. Its k-mesh is 2×2 shifted for structures and 3×3 shifted for energies, which are extrapolated from a Gaussian smearing of 0.2 eV. Each energy had a search for lower electronic states. rev-vdW-DF2's also tested for a magnet, and the other methods have spin only where it found one. Wavenumbers are with the slab held still, so by the reduced mass the stretch of a bond to one of its atoms is too low, by up to about half where that atom is much the lighter. Reactants and products are each at their lowest found, and apart, from runs that aren't among those timed here. Free molecules and solids were relaxed in rev-vdW-DF2 too, in cells and meshes of their own, and each method has one cutoff for them and the slab. Atoms count as bonded within 1.22 times the sum of their covalent radii plus 0.1 Å, and hollows of different stacking aren't told apart.", "search": "The learned potential PET-MAD began 18 scans and 40 guesses with the bonds half made, and refined the lowest, which it also tried at 24 other places. Another learned potential climbed from 32 copies of the lowest tops. DFT tried 3 of the lowest paths, and a lower one may exist. Moves between sites and conformers are taken to be faster than the step. One calculator jumped between all these structures, which is the likely cause of any warning on its trajectory's energy.", "known_errors": ["Against 15 barriers of small molecules on Ru, Rh, Ir and NiAl, derived from measurements (three are those of functionals that match molecular beams, one of them RPBE), the mean absolute error was 0.41 eV (46% of the mean size) in rev-vdW-DF2, 0.50 (55%) in r²SCAN+rVV10, 0.35 (39%) in optB88-vdW and 0.16 (18%) in RPBE. On average rev-vdW-DF2 put the 7 from the gas 0.56 eV (77%) too low, the 5 splittings on the surface 0.29 eV (31%) too low and the 3 recombinations 0.28 eV (22%) too high. In rev-vdW-DF2, 29 differences between them of over 0.2 eV (0.87 on average) were 58% off, and 86% had the right sign. So rev-vdW-DF2 missed our pass mark (0.2 eV and 25%, with differences under 50% off and 85% right in sign). RPBE met it. Trends between faces are barely tested. No measured case had a halogen, a precursor or a large ligand, or was on Mo or a silicide.", "In all 26 whole reactions that were checked against tabulated enthalpies (of metal halides, carbonyls and RuO₄), all four methods put the way from the gaseous precursor to the film too far uphill, by a mean 1.6 to 1.9 eV a molecule (47% to 57% of the mean size). Their spread doesn't show this error, and how it's shared among the steps is unknown.", "A random 162 steps were searched again on PET-MAD alone, about three times as hard and from another seed. In rev-vdW-DF2 its top was over 0.1 eV lower (about 14% of a typical barrier) in 24, and that much higher in 11. Only 10 of the lower ones were converged saddles that lead to the products, and those were at most 0.5 eV lower.", "As a test of the program alone, VASP made r²SCAN+rVV10 single points on the same structures for 1099 steps of smaller fragments without spin. Its barriers differed from our DFT code's by a mean 0.004 eV (0.6% of their mean size), and by at most 0.03."], "outcome": "The top is a saddle that was converged on DFT's forces, with a negative curvature along its mode. DFT relaxations from its two sides gave the structures before and after it. Those could stop at 0.05 eV/Å, so either may be a shelf and no true minimum.", "top_above_the_reactants_eV": {"rev-vdW-DF2": 0.39, "r²SCAN+rVV10": 0.41, "optB88-vdW": 0.39, "RPBE": 0.39, "range": "0.02 eV, 5% of their mean size (0.02 eV without RPBE)"}, "top_above_the_free_molecule_eV": {"rev-vdW-DF2": -1.35, "r²SCAN+rVV10": -1.48, "optB88-vdW": -1.41, "RPBE": -0.38, "range": "1.10 eV, 95% of their mean size (0.13 eV without RPBE)", "signs": "agree"}, "reaction_energy_eV": {"rev-vdW-DF2": 0.04, "r²SCAN+rVV10": 0.11, "optB88-vdW": 0.05, "RPBE": 0.06, "range": "0.07 eV, of values near zero (0.07 eV without RPBE)", "signs": "agree"}, "rates": {"about": "By transition-state theory, at kT/h over the highest in free energy of the top and the two sides, with no tunnelling, diffusion or count of equivalent paths. Where two fragments meet, a constant is per site, and is to be multiplied by both coverages. The adsorbate's atoms vibrate harmonically on a rigid slab, with imaginary modes and those under 50 cm⁻¹ raised to that, which understates the entropy of what is loosely bound.", "°C": [200, 300, 400], "forward": {"rev-vdW-DF2_zero_point_change_to_the_top_eV": -0.01, "rev-vdW-DF2_prefactor_over_the_top_at_300_°C_per_s": "6.1e+12", "log10_rate_constant_per_s": {"rev-vdW-DF2": [8.7, 9.4, 10.0], "r²SCAN+rVV10": [8.5, 9.3, 9.8], "optB88-vdW": [8.8, 9.5, 10.0], "RPBE": [8.8, 9.5, 10.0], "range": [0.3, 0.2, 0.2], "range_without_RPBE": [0.3, 0.2, 0.2]}}, "backward": {"rev-vdW-DF2_zero_point_change_to_the_top_eV": 0.0, "rev-vdW-DF2_prefactor_over_the_top_at_300_°C_per_s": "3.0e+12", "log10_rate_constant_per_s": {"rev-vdW-DF2": [8.7, 9.4, 9.8], "r²SCAN+rVV10": [9.3, 9.8, 10.2], "optB88-vdW": [8.9, 9.5, 9.9], "RPBE": [9.0, 9.6, 10.0], "range": [0.6, 0.4, 0.4], "range_without_RPBE": [0.6, 0.4, 0.4]}}, "from_the_gas": {"about": "Of an ideal gas that is trapped at every collision, and then either leaves or takes this step, on 15 sites a nm².", "collisions_per_site_and_s_at_10_Pa": [6000.0, 5400.0, 5000.0], "log10_chance_per_collision": {"rev-vdW-DF2": [0.0, 0.0, 0.0], "r²SCAN+rVV10": [0.0, 0.0, 0.0], "optB88-vdW": [0.0, 0.0, 0.0], "RPBE": [-2.0, -2.5, -2.9], "range": [2.0, 2.5, 2.9], "range_without_RPBE": [0.0, 0.0, 0.0]}}}, "in_rev-vdW-DF2": {"apart": {"Al(CH3)2I*": "Al to 1 Al and 1 Cu; C to 1 Al; I to 1 Al", "Al(CH3)2*": "Al to 3 Al and 2 Cu; C to 1 Al", "I*": "I to 2 Al"}, "along_the_path": {"before": {"eV_against_the_top_on_the_structures_mesh": -0.28, "parting_Al1–I10_Å": 2.78, "bonded": "Al to 2 Al and 1 Cu; C to 1 Al; I to 1 Al"}, "top": {"eV_against_the_top_on_the_structures_mesh": 0.0, "parting_Al1–I10_Å": 4.07, "bonded": "Al to 2 Al and 1 Cu; C to 1 Al; I to 1 Al"}, "after": {"eV_against_the_top_on_the_structures_mesh": -0.26, "parting_Al1–I10_Å": 5.39, "bonded": "Al to 3 Al and 2 Cu; C to 1 Al; I to 1 Al"}}, "at_the_top": {"bonds_to_the_slab_Å": {"Al1–Cu(s)": [2.33], "Al1–Al(s)": [2.64, 3.06], "C2–Al(s)": [2.29], "I10–Al(s)": [2.62]}, "own_bonds_Å": {"Al1–C2": 2.1, "Al1–C6": 1.96}, "bader_charge_e": -0.37, "bader_charges_e": {"Al1": 1.91, "C2": -0.91, "C6": -0.73, "I10": -0.74}, "work_function_eV": {"clean": 4.09, "with_it": 4.28}, "d_band_centre_of_the_bonded_atoms_when_clean_eV": -3.45, "largest_move_of_a_slab_atom_Å": 0.28, "wavenumbers_cm-1": "36i 22 25 79 82 93 116 134 164 182 208 275 452 532 607 626 634 684 1170 1204 1364 1380 1391 1401 2888 2924 2941 2988 2998 3017", "structure_Å": "Al1 0.00 0.00 1.87; C2 1.21 -1.66 2.28; H3 0.43 -2.33 2.68; H4 1.98 -2.34 1.89; H5 1.72 -1.15 3.12; C6 -1.27 0.09 3.37; H7 -1.77 -0.89 3.52; H8 -2.05 0.85 3.21; H9 -0.74 0.34 4.29; I10 3.35 2.15 2.73; Al(s) -1.96 1.02 -0.25; Al(s) 1.56 -1.15 0.08; Cu(s) 0.51 1.16 -0.09; Al(s) 2.97 1.35 0.26"}}, "notes": ["No barrier was sought between the gas and its adsorbed state."], "run_times": ["a search for a fragment's poses with the learned potential PET-MAD (125 atoms): 1,012 s on 16 vCPUs (Intel Xeon).", "a search for a step's saddles with the learned potential PET-MAD (125 atoms): 2,647 s on 16 vCPUs (Intel Xeon).", "rev-vdW-DF2 search for a saddle and its ends in our DFT code, with the learned potential PET-MAD choosing the steps (125 atoms): 1,085 s on 16 vCPUs (AMD EPYC).", "rev-vdW-DF2 relaxation of a slab in our DFT code (115 atoms): 109 s on 16 vCPUs (Intel Xeon).", "rev-vdW-DF2 single point on a slab in our DFT code, with a search for lower electronic states, 3 runs (115 to 125 atoms): 36 to 716 s each on 16 vCPUs (AMD EPYC, Intel Xeon).", "r²SCAN+rVV10 single point on a slab in our DFT code, with a search for lower electronic states, 2 runs (115 to 125 atoms): 228 to 479 s each on 16 vCPUs (AMD EPYC, Intel Xeon).", "optB88-vdW single point on a slab in our DFT code, with a search for lower electronic states, 2 runs (115 to 125 atoms): 135 to 143 s each on 16 vCPUs (Intel Xeon).", "RPBE single point on a slab in our DFT code, with a search for lower electronic states, 2 runs (115 to 125 atoms): 60 to 85 s each on 16 vCPUs (AMD EPYC).", "searches for saddles and their ends with a learned potential, and not DFT (125 atoms): 35 s on one shared H100.", "rev-vdW-DF2 force constants of an adsorbate by finite differences in our DFT code, 2 runs (125 atoms): 950 to 3,062 s each on 16 vCPUs (Intel Xeon)."]}